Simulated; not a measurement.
{"series": "Films of CaCu5 (space group P6/mmm) with diffuse faces", "what_changes": "the face and the current's direction", "about": "These values are gathered from the members' own records, and the series may have further members that aren't given here. A pair of members is compared in the methods that have both. The methods disagree on it if two put it in opposite orders, each by more than any stated margin, and it's otherwise too close to tell if one is within that margin. Signs are counted likewise. A percentage is null where the mean size is within the margin. Agreement between methods doesn't show that they're right.", "quantities": [{"quantity": "the resistivity at 10 nm and 295 K, in µΩ cm", "methods_and_checks": ["Plane-wave PAW DFT, on perfect crystals, each at its functional's own 0 K lattice. Each film or square line is a flawless single crystal at 295 K, with the bulk's bands, and with walls that are assumed to scatter every electron diffusely. Grain boundaries, liners, surface states and confinement are left out, so the narrowest widths only show that model's limit. It's solved in the relaxation-time approximation, in which each state takes the transport time of the nearest patch of the Fermi surface in the bulk's full Boltzmann solution for scattering by phonons. A mean is over 192 evenly spread orientations, as for long grains in series. This model passed its lab check on elemental metals' films. With diffuse faces the main method differed from 16 measured rises in resistivity of thin single-crystal films, of 6 elemental metals and nearly all from one laboratory, by 39% on average (12 too low), where our limit for passing is 50%, and gave about half of the one magnet's. It differed from 12 less certain values by a factor of 1.5 on average. An earlier study of this model missed a stricter limit on more films. Lines are unchecked. No compound has a firm check. The indices count a conventional cell whose a, b and c are 5.05, 5.05 and 4.00 Å."], "members": [{"member": "(0001), with the current along [11-20]", "r²SCAN": 11.3, "PBEsol": 9.7, "RPBE": 12.5}, {"member": "(0001), with the current at right angles to [11-20]", "r²SCAN": 11.3, "PBEsol": 9.7, "RPBE": 12.5}, {"member": "(10-10), with the current along [0001]", "r²SCAN": 6.16, "PBEsol": 6.14, "RPBE": 6.26}, {"member": "(10-10), with the current at right angles to [0001]", "r²SCAN": 11.4, "PBEsol": 10.1, "RPBE": 12.2}, {"member": "(11-20), with the current along [0001]", "r²SCAN": 6.35, "PBEsol": 6.34, "RPBE": 6.42}, {"member": "(11-20), with the current at right angles to [0001]", "r²SCAN": 14.3, "PBEsol": 13.0, "RPBE": 14.8}, {"member": "(10-11), with the current along [-12-10]", "r²SCAN": 12.9, "PBEsol": 11.4, "RPBE": 13.9}, {"member": "(10-11), with the current at right angles to [-12-10]", "r²SCAN": 13.0, "PBEsol": 12.2, "RPBE": 13.4}], "agreement": {"margin": 0.1, "all methods": {"on_each_member's_sign": {"agree": 8, "disagree": 0}, "on_each_pair's_order": {"agree": 24, "disagree": 3, "too_close_to_tell": 1}}, "PBEsol against r²SCAN": {"on_each_member's_sign": {"agree": 8, "disagree": 0}, "on_each_pair's_order": {"agree": 24, "disagree": 0, "too_close_to_tell": 4}, "mean_difference": -1.02, "mean_absolute_difference_as_percent_of_the_mean_size": 9.4, "mean_absolute_difference_in_changes_between_members_as_percent_of_their_mean_size": 22.2}, "RPBE against r²SCAN": {"on_each_member's_sign": {"agree": 8, "disagree": 0}, "on_each_pair's_order": {"agree": 24, "disagree": 0, "too_close_to_tell": 4}, "mean_difference": 0.659, "mean_absolute_difference_as_percent_of_the_mean_size": 6.1, "mean_absolute_difference_in_changes_between_members_as_percent_of_their_mean_size": 16.3}}}]}